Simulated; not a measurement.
{"formula": "Mg2Rh4InSn", "space_group": "P4/mmm", "property": "optical response and colour of a metal", "method": {"name": "r²SCAN", "program": "dft", "known_error": "In our tests on 21 metals, its reflectance near 633 nm missed the measured one by 4 percentage points in the median, but by 19 to 28 in copper, TiN and AuAl₂, and in an earlier test by 38 in VN."}, "notes": ["The spectrum is that of independent particles, without local fields or spin–orbit coupling. The free electrons' damping isn't calculated, but taken as 0.1 eV. The transitions between bands are smeared by 0.1 eV, and their lifetimes, which would smooth peaks and dips, are left out.", "A reflectance is a flat surface's at normal incidence, and the colour is that of its mirror reflection in daylight. They and ε are means over polarisations. The film is free-standing and has that mean ε, and the sunlight is AM1.5G. The sphere is far smaller than the wavelength, and a value for a range is a mean over photon energy.", "The lowest plasmon is taken as the first energy at which ε₁ rises through zero with an ε₂ under 2, or under 5 if that zero is sharp. The strongest peak of energy loss can lie far higher. Over 8 eV ε₁ often grazes zero, so the plasmon can be many eV wide, and another zero could have counted. Its energy hasn't been tested against measurement."], "values": {"unscreened_plasma_energy_of_free_electrons_eV": 4.46, "polarisation_of_plasmon_and_onset": "none, as they are those of the mean ε", "lowest_plasmon_eV": 17.35, "interband_onset_eV": null, "reflectance_percent": {"450 nm": 48, "550 nm": 55, "633 nm": 53, "650 nm": 53}, "permittivity_at_633_nm": {"ε1": 0.34, "ε2": 19}, "interband_ε2": {"0.5 eV": 15, "0.75 eV": 19, "1 eV": 27, "1.25 eV": 26, "1.5 eV": 23, "2 eV": 19, "3 eV": 11, "5 eV": 6.9}, "colour_CIELAB": {"L*": 78, "a*": -2, "b*": 5, "C*": 6}, "sunlight_absorbed_by_an_opaque_piece_percent": 45, "daylight_through_a_10_nm_film_percent": 26, "width_of_hyperbolic_range_eV": 0.0, "absorption_of_a_small_sphere_in_water_um2_per_um3": {"400 to 700 nm": 18, "700 to 1350 nm": 5.7}, "mean_interband_ε2_from_800_to_2500_nm": 23}, "structure": {"cell": {"a": 4.444, "c": 6.287}, "sites": [["Mg", "1a", 0, 0, 0], ["Mg", "1d", 0.5, 0.5, 0.5], ["Rh", "4i", 0, 0.5, 0.2461], ["In", "1b", 0, 0, 0.5], ["Sn", "1c", 0.5, 0.5, 0]], "relaxed_in": "r²SCAN", "starting_structure": "a calculated one from the Open Quantum Materials Database"}, "ground_state": {"method": "r²SCAN", "program": "dft", "energy_above_hull_meV_per_atom": 0, "magnetic_order": "none"}, "notes_on_the_results": {"notes": ["The free electrons' plasma energy is 4.46 eV (4.5 across c and 4.4 along c). The mean ε₁ first rises through zero at 0.82 eV, but with an ε₂ of 25 that is too damped to count as a plasmon. The lowest zero that is sharp, or has little loss, is the plasmon at 17.35 eV.", "Up to 8 eV, the mean ε₂ of the transitions between bands has local peaks of 28 at 1.1 eV and 10 at 4.8 eV. It is already over 1 at 0.3 eV, the lowest energy that is looked at, so no onset is given. A clear window, in which it stays under 1 just above the plasmon, is looked for only where the plasmon lies under 5 eV.", "Between 0.5 and 5 eV, a small sphere of it in water absorbs with its most prominent peak at 3.96 eV, where its cross-section for each volume is 54 μm² per μm³ and ε is −0.25 + 5.8i. The sphere's plasmon needs ε₁ near −3.5 and a small ε₂."]}, "run_times": {"this_property": ["r²SCAN single point with independent-particle optics (8 atoms, 490 k-points, 245-point k-mesh for the optics, 117 bands, k·p interpolation between the k-points): 71 s on 4 vCPUs (AMD EPYC)."]}}